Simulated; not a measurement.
{"formula": "KTlCdBr6", "space_group": "P312", "property": "refractive index and optical absorption", "method": {"name": "r²SCAN+rVV10 by independent particles, moved to HSE06's gap, without excitons, local fields, phonons or spin–orbit coupling", "program": "dft", "known_error": "In our tests on 54 crystals with direct gaps over 1.2 eV, it missed the refractive index measured below the gap by 3% on average, while Abbe numbers were about a quarter too high, and absorption near the edge was often only half the measured."}, "notes": ["If p, d or f levels of Tl form a band edge, spin–orbit coupling mixes them, which can brighten a weak or forbidden transition, though not one that parity forbids, and can shrink the spread between polarisations.", "The onsets share the error of HSE06's gap. In our tests on 31 oxides and halides of Zn, Cd, Ga, In, Ge, Sn or Sb, HSE06's gap was nearly always narrower than the measured one, by 0.55 eV on average.", "The remaining notes are on the crystal's structure and ground state.", "The gap of a halide in r²SCAN+rVV10 is typically 25 to 35% too narrow, by our tests.", "With spin–orbit coupling a gap in r²SCAN+rVV10 is usually too narrow, so it needn't be nearer the real one than the gap without."], "caution": "Some of these results are doubtful; see the notes after them.", "values": {"refractive_index_at_long_wavelengths": 1.95, "electronic_permittivity": 3.79, "refractive_index_at_589_nm": 2.05, "refractive_index_at_589_nm_by_polarisation": {"across c": 2.06, "along c": 2.02}, "birefringence_at_long_wavelengths": 0.027, "birefringence_at_589_nm": 0.039, "abbe_number": null, "onset_of_direct_absorption_at_1_per_μm_eV": 2.75, "onset_above_band_gap_eV": 0.14, "onset_of_direct_absorption_at_10_per_μm_eV": 3.2, "direct_absorption_at_589_nm_per_μm": 0, "efficiency_of_an_ideal_solar_cell_0.5_μm_thick_by_direct_absorption_percent": 7.8}, "structure": {"cell": {"a": 7.11, "c": 6.955}, "sites": [["K", "1a", 0, 0, 0], ["Tl", "1d", "1/3", "2/3", 0.5], ["Cd", "1f", "2/3", "1/3", 0.5], ["Br", "6l", 0.0007, 0.3696, 0.2689]], "relaxed_in": "r²SCAN+rVV10", "starting_structure": "a calculated one from the Alexandria database"}, "ground_state": {"method": "r²SCAN+rVV10", "program": "dft", "energy_above_hull_meV_per_atom": 25, "magnetic_order": "none"}, "notes_on_the_results": {"notes": ["Every transition is moved up by 0.67 eV, which makes the least direct gap 2.68 eV, as in HSE06. The band gap in HSE06 is 2.61 eV, and without phonons nothing is absorbed between the two.", "The transition across r²SCAN+rVV10's least direct gap, at Γ, is weak: its Kane energy 2|p|²/m is 0.23 eV, as a mean over polarisations (0.35 across c and 0.00 along c). That is summed over the 2 transitions within about 0.03 eV of the lowest. The first transition at that point whose mean Kane energy is 1 eV or more lies 0.50 eV higher.", "Some polarisation reaches 1 per μm at 2.71 eV, and at 2.83 eV all of them do, a spread of 0.12 eV. By axis, it is first reached at 2.71 eV across c and 2.83 eV along c.", "Up to 10 eV, the mean ε₂, smoothed by 0.1 eV, has peaks of 2.0 at 3.4 eV, 1.7 at 4.2 eV, 4.4 at 5.1 eV and 6.8 at 7.9 eV.", "The mean index rises by 0.1198 from 656 to 486 nm, for an Abbe number of 8.8, which doesn't count, since the crystal absorbs at or near those wavelengths.", "Sunlight (AM1.5G) offers 5.0 mA/cm² above the band gap of 2.61 eV, of which a film 500 nm thick on a mirror, with no reflection at its front, absorbs 3.7 by direct transitions. With only the radiative loss of a perfect absorber with that gap, a film's efficiency would be 7.8%.", "Spin–orbit coupling, which is left out, narrows the least direct gap by 0.15 eV, and may move the onsets by as much."]}, "run_times": {"this_property": ["HSE06 single point with band energies (9 atoms, 4×4×4 k-mesh, bands at 3 k-points): 74 s on 16 vCPUs (Intel Xeon).", "r²SCAN+rVV10 single point with independent-particle optics (9 atoms, 4×4×4 k-mesh, 95 bands, k·p interpolation between the k-points): 46 s on 4 vCPUs (Intel Xeon).", "r²SCAN+rVV10 single point with independent-particle optics (9 atoms, 4×4×4 k-mesh, 1 k-point for the optics, 19 empty bands): 26 s on 4 vCPUs (Intel Xeon).", "Together these used 25 vCPU-minutes."]}}